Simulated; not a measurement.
{"formula": "Ti4Mo3Ir", "space_group": "Pmmm", "property": "relaxed structure and formation energy", "method": {"name": "r²SCAN", "program": "dft", "known_error": "On alloys and other crystals with few anions or none in our tests, it missed measured formation enthalpies by 0.05 eV per atom and volumes by 1.5% on average. Its competing phases and elements may have used any of our builds. Put on one zero, their energies agreed within 0.13 meV per atom in nine of ten, but about one magnetic run in fifty ended in another state."}, "notes": ["A learned potential took the relaxation's first steps, and DFT finished it. No distortion of lower symmetry was looked for, except any that an order of spins or orbitals brings, so the crystal may be unstable against one.", "The values with spin–orbit coupling rest on a further run, with no atom moved. All the others leave it out.", "The hull is built from a list of measured and predicted phases of these elements, in the same method. Most of those were relaxed by a learned potential and then loosely by DFT, which in a few left the potential's cell as it was.", "In our tests the cohesive energies of 22 transition metals missed by 0.4 eV per atom on average, and a compound carries its elements' errors in proportion.", "The states at the Fermi level are averaged over about 0.1 eV.", "A label such as Ti1 counts that element's sites, in the structure's order.", "The formation energy is relative to ω-Ti (lower in r²SCAN than its usual form), bcc Mo and fcc Ir.", "Our list of phases has no other structure of this formula, so none was compared."], "structure": {"cell": {"a": 3.09, "b": 4.474, "c": 8.907}, "sites": [["Ti", "1a", 0, 0, 0], ["Ti", "1c", 0, 0, 0.5], ["Ti", "2r", 0, 0.5, 0.2536], ["Mo", "1f", 0.5, 0.5, 0], ["Mo", "2s", 0.5, 0, 0.2509], ["Ir", "1h", 0.5, 0.5, 0.5]], "relaxed_in": "r²SCAN", "before_relaxation": {"source": "a calculated one from the Alexandria database", "space_group": "Pmmm", "cell": {"a": 3.118, "b": 4.472, "c": 8.928}, "sites": [["Ti", "1a", 0, 0, 0], ["Ti", "1c", 0, 0, 0.5], ["Ti", "2r", 0, 0.5, 0.2532], ["Mo", "1f", 0.5, 0.5, 0], ["Mo", "2s", 0.5, 0, 0.2504], ["Ir", "1h", 0.5, 0.5, 0.5]]}}, "values": {"formation_energy_eV_per_atom": -0.336, "energy_above_hull_meV_per_atom": 72, "cohesive_energy_eV_per_atom": 5.68, "band_gap_eV": 0.0, "states_at_fermi_level_per_eV_per_atom": 1.11, "unenhanced_sommerfeld_coefficient_mJ_per_K2_per_mol_of_atoms": 2.63, "density_g_per_cm3": 9.06, "volume_Å3_per_atom": 15.39, "magnetic_order": "none", "formation_energy_with_spin_orbit_eV_per_atom": -0.335, "band_gap_with_spin_orbit_eV": 0.0, "states_at_fermi_level_with_spin_orbit_per_eV_per_atom": 1.11, "dimensions_of_bonding": 3, "is_polar": false, "nearest_neighbours_Å": {"Ti–Ir": 2.68, "Ti–Mo": 2.7}, "neighbours": {"Ti1": "8 Mo at 2.72 Å and 6 Ti (2 at 3.09 and 4 at 3.18 Å)", "Ti2": "4 Mo at 2.70 Å, 4 Ir at 2.72 Å and 6 Ti (2 at 3.09 and 4 at 3.13 Å)", "Ti3": "2 Ir at 2.68 Å, 6 Mo (4 at 2.72 and 2 at 2.74 Å) and 6 Ti (2 at 3.09, 2 at 3.13 and 2 at 3.18 Å)", "Mo1": "8 Ti (4 at 2.72 and 4 at 2.74 Å) and 6 Mo (2 at 3.09 and 4 at 3.16 Å)", "Mo2": "8 Ti (2 at 2.70 and 6 at 2.72 Å), 4 Mo (2 at 3.09 and 2 at 3.16 Å) and 2 Ir at 3.15 Å", "Ir": "8 Ti (4 at 2.68 and 4 at 2.72 Å), 2 Ir at 3.09 Å and 4 Mo at 3.15 Å"}, "lowest_mixture_of_other_formulas": [{"formula": "Ti3MoIr", "space_group": "Cmcm", "share_of_atoms": 0.625, "formation_energy_eV_per_atom": -0.563, "structure_is_from": "Alexandria"}, {"formula": "TiMo2", "space_group": "I4/mmm", "share_of_atoms": 0.375, "formation_energy_eV_per_atom": -0.147, "structure_is_from": "OQMD"}], "energy_above_that_mixture_meV_per_atom": 72}, "notes_on_the_results": {"notes": ["No lower state came from starting with parallel or opposed spins."]}, "run_times": {"relaxation_and_ground_state": ["The learned potential PET-MAD, first guess at the structure, which DFT may not use (8 atoms): 10 s on 4 vCPUs (AMD EPYC).", "r²SCAN single point, 21 runs: from 8 s (8 atoms, 252 k-points, light settings) to 46 s (16 atoms, 120 k-points, spin-polarised, light settings) on 4 vCPUs, summing to 6.2 min.", "r²SCAN single point, 3 runs (16 atoms, spin-polarised, light settings): from 10 s (135 k-points) to 11 s (128 k-points) on 16 vCPUs (AMD EPYC), summing to 32 s.", "r²SCAN relaxation, 2 runs (8 atoms): 11 s (704 k-points, 5 steps) and 12 s (288 k-points, 6 steps) on 16 vCPUs (AMD EPYC).", "r²SCAN single point with band energies (8 atoms, 378 k-points, bands at 318 k-points): 11 s on 16 vCPUs (AMD EPYC).", "r²SCAN single point with density of states (8 atoms, 216 k-points, 1,728-point k-mesh for the density of states): 7 s on 16 vCPUs (AMD EPYC).", "r²SCAN+SOC single point with density of states (8 atoms, 216 k-points, 1,728-point k-mesh for the density of states): 23 s on 16 vCPUs (AMD EPYC).", "Together these used 51 vCPU-minutes."]}}